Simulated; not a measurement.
{"formula": "LiMgInF6", "space_group": "P4_2nm", "property": "spin–orbit splittings at the band edges", "method": {"name": "r²SCAN with spin–orbit coupling", "program": "dft", "known_error": "In our tests on 11 semiconductors with no atom heavier than tellurium, r²SCAN's split-off energies were typically 5% under the measured ones (in Carrier and Wei, arXiv:cond-mat/0403409), while its gaps are usually too narrow, and its spin splittings have had only one test against measurement (Sakano et al., arXiv:1205.3005)."}, "notes": ["The bands, and so the gap, were made self-consistent with spin–orbit coupling, with no atom moved.", "The remaining notes are on the crystal's structure and ground state.", "The gap of a halide in r²SCAN is typically 25 to 35% too narrow, by our tests."], "values": {"r²SCAN_gap_without_the_coupling_eV": 6.14, "r²SCAN_gap_with_the_coupling_eV": 6.14, "valence_top_at": "Γ", "conduction_bottom_at": "Γ", "valence_spin_splitting_meV": 0, "valence_spin_splitting_coefficient_α_eV_Å": "under 0.05", "conduction_spin_splitting_meV": 0, "conduction_spin_splitting_coefficient_α_eV_Å": "under 0.05"}, "structure": {"cell": {"a": 4.741, "c": 9.365}, "sites": [["Li", "2a", 0, 0, 0], ["Mg", "2a", 0, 0, 0.3309], ["In", "2a", 0, 0, 0.6661], ["F", "4c", 0.1906, 0.1906, 0.1693], ["F", "4c", 0.1963, 0.1963, 0.4927], ["F", "4c", 0.2041, 0.2041, 0.8331]], "relaxed_in": "r²SCAN", "starting_structure": "a calculated one from the Alexandria database"}, "ground_state": {"method": "r²SCAN", "program": "dft", "energy_above_hull_meV_per_atom": 11, "magnetic_order": "none"}, "notes_on_the_results": {"notes": ["Without the coupling, neither edge is a threefold level that lies clear of the other bands, so no split-off energy is given.", "Spins at the valence edge: the band's two branches lie within 1 meV of each other. Near Γ they have no splitting that is linear in k, or one with a coefficient under 0.05 eV Å.", "Spins at the conduction edge: the band's two branches lie within 1 meV of each other. Near Γ they have no splitting that is linear in k, or one with a coefficient under 0.05 eV Å.", "The remaining notes are on the crystal's structure and ground state.", "The crystal lies 11 meV per atom above another structure of this formula, one from our own calculations in space group P312."]}, "run_times": {"this_property": ["r²SCAN+SOC single point with band energies (18 atoms, 75 k-points, with a search for the band edges over many further k-points): 26 s on 16 vCPUs (AMD EPYC)."]}}